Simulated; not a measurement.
{"formula": "Cs2CoBr2F2", "space_group": "C2/m", "property": "magnetic ground state among collinear orders", "method": {"name": "r²SCAN+U+rVV10 (U = 2.3 eV on Co)", "program": "dft", "known_error": "On oxides and halides with a U in our tests, it told rightly whether a magnet has a net moment or is an antiferromagnet in 158 of 184, missed measured ordered moments by 0.3 μB on average, and gave an order to 10 of 11 that really have none. Its competing phases and elements may have used any of our builds. Put on one zero, their energies agreed within 0.13 meV per atom in nine of ten, but about one magnetic run in fifty ended in another state."}, "notes": ["The moments are spins alone, and a site's is that within a sphere whose radius is about 0.4 of its atom's shortest bond.", "In our tests on five chlorides and bromides, the gap in r²SCAN with a U was up to 1.5 eV too narrow. We have tested no fluoride, whose gap may be several eV too narrow."], "caution": "Some of these results are doubtful; see the notes after them.", "values": {"magnetic_order": "ferromagnetic", "kind_of_order_is_decided_in_this_method": false, "net_moment_μB_per_formula_unit": 3.0, "magnetisation_T": 0.19, "site_moments_μB": {"Co": 2.51, "Br": 0.05, "F": 0.04}, "list_of_orders": [{"order": "spins opposed in none of the Co–Co pairs at 4.12 Å, none at 7.05 Å and all at 7.63 Å", "energy_meV_per_magnetic_atom": -0.1}, {"order": "spins opposed in none of the Co–Co pairs at 4.12 Å, all at 7.05 Å and all at 7.63 Å", "energy_meV_per_magnetic_atom": 0.0}, {"order": "spins opposed in none of the Co–Co pairs at 4.12 Å, all at 7.05 Å and none at 7.63 Å", "energy_meV_per_magnetic_atom": 0.0}, {"order": "parallel spins", "energy_meV_per_magnetic_atom": 0}, {"order": "spins opposed in all of the Co–Co pairs at 4.12 Å, half at 7.05 Å and half at 7.63 Å", "energy_meV_per_magnetic_atom": 2.0}]}, "structure": {"cell": {"a": 13.491, "b": 4.124, "c": 7.806, "beta": 119.9}, "sites": [["Cs", "4i", 0.1826, 0, 0.7145], ["Co", "2a", 0, 0, 0], ["Br", "4i", 0.4606, 0, 0.7399], ["F", "4i", 0.1567, 0, 0.0647]], "relaxed_in": "r²SCAN+U+rVV10 (U = 2.3 eV on Co)", "starting_structure": "a calculated one from the Alexandria database"}, "ground_state": {"method": "r²SCAN+U+rVV10", "program": "dft", "energy_above_hull_meV_per_atom": 72}, "notes_on_the_results": {"notes": ["By their coarse meshes of k-points, the list's energies can be several meV off.", "The magnetic order is undecided, since the lowest states are too close to rank with confidence. One of them has opposed spins and no net moment, and the values are for another.", "No state is clearly lower than this one, of those found from six collinear starts. The list's distances and energies, per Co, are from rougher runs with fewer k-points, on the structure relaxed from parallel spins. With the full k-points, and relaxed only where that promised a gain, the best other state lies 0.1 meV per Co lower. That is so slight that parallel spins are shown by convention. In the rougher runs, an opposed order at +2.0 meV per Co has a gap in r²SCAN+U+rVV10 that is 0.05 eV wider than parallel spins'. The list leaves out the state without moments, which lies at +2378.", "The electrons with a U may settle in several states, and this is the lowest that a search found in this cell. A run that starts from free atoms' orbitals, with high parallel spins, ends instead in another insulating state. That lies 5 meV per atom above the lowest state that a search of the orbitals finds, with both on a starting guess that a learned potential had relaxed and DFT hadn't."]}}